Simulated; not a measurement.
{"formula": "Cu2ZnSiSe4", "space_group": "Pmn2_1", "property": "core-level binding energy in X-ray photoemission", "of": {"line": "Cu 2p3/2"}, "method": {"name": "HSE06 without the valence electrons' spin–orbit coupling, with a core electron taken out of one atom in a supercell of 32 atoms, and the valence electrons relaxed (ΔSCF)", "program": "dft", "known_error": "In our tests without moments, this calculation in HSE06 put 15 measured lines of elements past Ti too low by 0.4 to 2.8 eV, so only differences between one element's crystals should be set against measurements."}, "notes": ["The hole leaves the supercell charged. The DFT code adds 0.30 eV for its periodic images, with the electrons' permittivity of 7.7 to 8.3 that it gives in r²SCAN.", "Counted from the valence band's top, an energy tells as much of that top as of the atom's charge, and a spectrum that is counted from the Fermi level would lie higher.", "The energies are the calculation's own, with no measured line to set their scale. In the supercell, the DFT code's search for a lower state of the electrons was off. Satellites, vibrations and surfaces are left out.", "The remaining notes are on the crystal's structure and ground state.", "r²SCAN puts Cu's and Ag's filled d levels too high, so such a compound's gap is typically 0.6 to 1.1 eV too narrow, and can close."], "structure": {"cell": {"a": 7.738, "b": 6.772, "c": 6.452}, "sites": [["Cu", "4b", 0.2478, 0.1732, 0], ["Zn", "2a", 0, 0.3484, 0.4899], ["Si", "2a", 0, 0.6688, 0.99], ["Se", "2a", 0, 0.3494, 0.8726], ["Se", "2a", 0, 0.6813, 0.3472], ["Se", "4b", 0.2399, 0.8369, 0.8704]], "relaxed_in": "r²SCAN", "starting_structure": "a calculated one from the Materials Project"}, "values": {"binding_energy_from_the_valence_band_top_eV": 929.75, "counted_from": "the valence band's top"}, "ground_state": {"method": "r²SCAN", "program": "dft", "energy_above_hull_meV_per_atom": 4, "magnetic_order": "none"}, "notes_on_the_results": {"notes": ["The same calculation in plain r²SCAN gives 935.63 eV. Part of that difference is the core's own, and alike in all of the element's crystals."]}, "run_times": {"this_property": ["HSE06 single point (16 atoms, 32 k-points): 1.8 min on 16 vCPUs (AMD EPYC).", "r²SCAN DFPT permittivity and Born charges with their ground state (16 atoms, 96 k-points, 1,440-point k-mesh for the field's response in a reduced basis): 8.5 min on 16 vCPUs (AMD EPYC).", "pydefect, image-charge correction: 2 s on 4 vCPUs (Intel Xeon).", "HSE06 ΔSCF core-level binding energy from a ground state and a spin-polarised core-hole run (32 atoms, 16 k-points): 29 min on 32 vCPUs (AMD EPYC).", "r²SCAN single point (16 atoms, 32 k-points): 29 s on 4 vCPUs (AMD EPYC).", "r²SCAN ΔSCF core-level binding energy from a ground state and a spin-polarised core-hole run (32 atoms, 16 k-points): 70 s on 16 vCPUs (AMD EPYC).", "Together these used 19 vCPU-hours."]}}